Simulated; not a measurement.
{"formula": "Ni2GeO4", "space_group": "Fd-3m", "property": "core-level binding energy in X-ray photoemission", "of": {"line": "Ge 3d5/2"}, "method": {"name": "HSE06 without the valence electrons' spin–orbit coupling, with a core electron taken out of one atom in a supercell of 112 atoms, and the valence electrons relaxed (ΔSCF)", "program": "dft", "known_error": "In our tests without moments, this calculation in HSE06 put 15 measured lines of elements past Ti too low by 0.4 to 2.8 eV, so only differences between one element's crystals should be set against measurements."}, "notes": ["The spins were started in the crystal's antiferromagnetic order, but without its U.", "Counted from the valence band's top, an energy tells as much of that top as of the atom's charge, and a spectrum that is counted from the Fermi level would lie higher.", "The energies are the calculation's own, with no measured line to set their scale. In the supercell, the DFT code's search for a lower state of the electrons was off. Satellites, vibrations and surfaces are left out.", "The remaining notes are on the crystal's structure and ground state.", "In our tests on oxides of divalent Mn or Ni, the gap in r²SCAN with a U was mostly too narrow, by up to 1.8 eV.", "r²SCAN+U can choose the wrong magnetic order, or give one to a crystal that really has none."], "caution": "The crystal's structure or ground state is in some doubt; see the notes after the results.", "values": {"binding_energy_from_the_valence_band_top_eV": 29.14, "counted_from": "the valence band's top"}, "structure": {"origin_choice": 2, "cell": {"a": 8.239}, "sites": [["Ni", "16c", 0, 0, 0], ["Ge", "8b", 0.375, 0.375, 0.375], ["O", "32e", 0.2503, 0.2503, 0.2503]], "relaxed_in": "r²SCAN+U (U = 2.4 eV on Ni)", "starting_structure": "a calculated one from the Materials Project"}, "ground_state": {"method": "r²SCAN+U", "program": "dft", "energy_above_hull_meV_per_atom": 0, "magnetic_order": "antiferromagnetic"}, "notes_on_the_results": {"notes": ["The same calculation in plain r²SCAN gives 31.04 eV. Part of that difference is the core's own, and alike in all of the element's crystals.", "The hole leaves the supercell charged. The DFT code adds 0.43 eV for its periodic images, with the electrons' permittivity of 4.6 to 4.7 that it gives in PBEsol+U.", "The remaining notes are on the crystal's structure and ground state.", "Learned potentials relaxed some other structures of this formula and put them higher, and DFT didn't calculate them, so one may still be lower."]}, "run_times": {"this_property": ["HSE06 single point (28 atoms, 16 k-points, spin-polarised): 38 s on 16 vCPUs (AMD EPYC).", "PBEsol+U DFPT permittivity and Born charges with their ground state (28 atoms, 64 k-points, 240-point k-mesh for the field's response in a reduced basis, spin-polarised): 8.9 min on 32 vCPUs (AMD EPYC).", "pydefect, image-charge correction: 2 s on 4 vCPUs (AMD EPYC).", "HSE06 ΔSCF core-level binding energy from a ground state and a core-hole run (112 atoms, 4 k-points, spin-polarised): 57 min on 32 vCPUs (AMD EPYC).", "r²SCAN+U single point (28 atoms, 16 k-points, spin-polarised): 15 s on 4 vCPUs (AMD EPYC).", "r²SCAN single point (28 atoms, 16 k-points, spin-polarised): 15 s on 4 vCPUs (AMD EPYC).", "r²SCAN ΔSCF core-level binding energy from a ground state and a core-hole run (112 atoms, 4 k-points, spin-polarised): 3.3 min on 16 vCPUs (AMD EPYC).", "Together these used 36 vCPU-hours."]}}